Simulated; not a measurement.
{"formula": "Zr2FePtSb2", "space_group": "I-42d", "property": "band gap under pressure", "method": {"name": "r²SCAN, from cells of slightly less and more volume with the shape and atoms relaxed, at 0 K", "program": "dft", "known_error": "In our tests of r²SCAN on nine mostly stiff crystals without moments, the gap's dE/d ln V was on average 1.0 eV from the measured one and its dE/dP 7 meV per GPa, though a soft crystal's error per GPa can be many times that."}, "notes": ["The slopes leave out spin–orbit coupling, which can change them.", "The remaining notes are on the crystal's structure and ground state.", "The gap in r²SCAN is typically 20 to 30% too narrow, by our tests."], "structure": {"cell": {"a": 6.256, "c": 12.384}, "sites": [["Zr", "8d", 0.2398, 0.25, 0.125], ["Fe", "4a", 0, 0, 0], ["Pt", "4b", 0, 0, 0.5], ["Sb", "8d", 0.7682, 0.25, 0.125]], "relaxed_in": "r²SCAN", "starting_structure": "a calculated one from the Open Quantum Materials Database"}, "values": {"gap_slope_with_pressure_meV_per_GPa": 7.0, "gap_slope_with_log_volume_eV": -1.02, "least_direct_gap_slope_with_log_volume_eV": -1.84, "hydrostatic_bulk_modulus_GPa": 146}, "ground_state": {"method": "r²SCAN", "program": "dft", "energy_above_hull_meV_per_atom": 0, "band_gap_eV": 1.2, "band_gap_with_spin_orbit_eV": 1.18, "magnetic_order": "none"}, "notes_on_the_results": {"notes": ["With 2% less and more volume (steps of 0.02 in ln V), and the shape and atoms relaxed, the pressure changes by +3.05 and −2.79 GPa, which is a bulk modulus of 146 GPa. Each 1% of volume changes a by 0.33% and c by 0.34%.", "The r²SCAN gap changes by +20 meV when squeezed and by −21 meV when stretched, so dE/d ln V is −1.02 eV and dE/dP is 7.0 meV per GPa.", "The least direct gap changes by +37 meV when squeezed and by −37 meV when stretched, so its dE/d ln V is −1.84 eV and its dE/dP is 12.6 meV per GPa."]}, "run_times": {"this_property": ["r²SCAN relaxation in a fixed cell, 5 runs (12 atoms, 147 k-points): from 10 s (1 step) to 20 s (4 steps) on 16 vCPUs (AMD EPYC), summing to 74 s.", "r²SCAN single point with band energies, 3 runs (12 atoms, 36 k-points, bands at 33 k-points): 21 to 23 s each on 4 vCPUs (AMD EPYC), summing to 66 s.", "Together these used 24 vCPU-minutes."]}}